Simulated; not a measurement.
{"formula": "Ti2TaCu", "space_group": "P4/mmm", "property": "relaxed structure and formation energy", "method": {"name": "r²SCAN", "program": "dft", "known_error": "On alloys and other crystals with few anions or none in our tests, it missed measured formation enthalpies by 0.05 eV per atom and volumes by 1.5% on average. Its competing phases and elements may have used any of our builds. Put on one zero, their energies agreed within 0.13 meV per atom in nine of ten, but about one magnetic run in fifty ended in another state."}, "notes": ["The values with spin–orbit coupling rest on a further run, with no atom moved. All the others leave it out.", "The hull is built from a list of measured and predicted phases of these elements, in the same method. Most of those were relaxed by a learned potential and then loosely by DFT, which in a few left the potential's cell as it was.", "In our tests the cohesive energies of 22 transition metals missed by 0.4 eV per atom on average, and a compound carries its elements' errors in proportion.", "The states at the Fermi level are averaged over about 0.1 eV.", "The formation energy is relative to ω-Ti (lower in r²SCAN than its usual form), bcc Ta and fcc Cu.", "Our list of phases has no other structure of this formula, so none was compared."], "caution": "Some of these results are doubtful; see the notes after them.", "values": {"formation_energy_eV_per_atom": -0.014, "energy_above_hull_meV_per_atom": 76, "cohesive_energy_eV_per_atom": 5.32, "band_gap_eV": 0.0, "states_at_fermi_level_per_eV_per_atom": 1.05, "unenhanced_sommerfeld_coefficient_mJ_per_K2_per_mol_of_atoms": 2.48, "density_g_per_cm3": 8.81, "volume_Å3_per_atom": 16.04, "magnetic_order": "none", "formation_energy_with_spin_orbit_eV_per_atom": -0.017, "band_gap_with_spin_orbit_eV": 0.0, "states_at_fermi_level_with_spin_orbit_per_eV_per_atom": 1.06, "dimensions_of_bonding": 3, "is_polar": false, "nearest_neighbours_Å": {"Ti–Cu": 2.69, "Ta–Ta": 2.89}, "neighbours": {"Ti": "4 Cu at 2.69 Å, 4 Ti at 2.89 Å and 4 Ta at 2.92 Å [cuboctahedron]", "Ta": "4 Ta at 2.89 Å and 8 Ti at 2.92 Å [cuboctahedron]", "Cu": "8 Ti at 2.69 Å and 4 Cu at 2.89 Å [cuboctahedron]"}, "shortest_distances_of_other_pairs_Å": {"Ta–Cu": 3.85}, "lowest_mixture_of_other_formulas": [{"formula": "Ti2Cu", "space_group": "I4/mmm", "share_of_atoms": 0.75, "formation_energy_eV_per_atom": -0.117, "structure_is_from": "the Materials Project"}, {"formula": "Ta", "space_group": "P-42_1m", "share_of_atoms": 0.25, "formation_energy_eV_per_atom": -0.01, "lies_below_the_elements_reference": true, "structure_is_from": "the Materials Project"}], "energy_above_that_mixture_meV_per_atom": 76}, "structure": {"cell": {"a": 2.887, "c": 7.696}, "sites": [["Ti", "2g", 0, 0, 0.272], ["Ta", "1c", 0.5, 0.5, 0], ["Cu", "1d", 0.5, 0.5, 0.5]], "relaxed_in": "r²SCAN", "before_relaxation": {"source": "a calculated one from the Alexandria database", "space_group": "P4/mmm", "cell": {"a": 3.193, "c": 6.333}, "sites": [["Ti", "2g", 0, 0, 0.2562], ["Ta", "1c", 0.5, 0.5, 0], ["Cu", "1d", 0.5, 0.5, 0.5]]}}, "notes_on_the_results": {"notes": ["DFT reaches this structure both by itself and after a learned potential has taken the relaxation's first steps. No distortion of lower symmetry was looked for, except any that an order of spins or orbitals brings, so the crystal may be unstable against one.", "The crystal's relaxation moved far from the starting structure.", "No lower state came from starting with parallel or opposed spins."]}, "run_times": {"relaxation_and_ground_state": ["The learned potential PET-MAD, first guess at the structure, which DFT may not use (4 atoms): 14 s on 4 vCPUs (AMD EPYC).", "r²SCAN single point, 18 runs: from 5 s (4 atoms, 486 k-points, light settings) to 33 s (8 atoms, 288 k-points, spin-polarised, light settings) on 4 vCPUs (Intel Xeon), summing to 4.1 min.", "r²SCAN relaxation, 4 runs (4 atoms): from 10 s (256 k-points, 5 steps) to 27 s (576 k-points, 11 steps) on 4 vCPUs (Intel Xeon), summing to 64 s.", "r²SCAN relaxation (4 atoms, 3,072 k-points, 7 steps): 22 s on 16 vCPUs (Intel Xeon).", "r²SCAN single point with band energies (4 atoms, 726 k-points, bands at 288 k-points): 13 s on 4 vCPUs (Intel Xeon).", "r²SCAN single point with density of states (4 atoms, 2,000 k-points): 30 s on 4 vCPUs (Intel Xeon).", "r²SCAN+SOC single point with density of states (4 atoms, 2,000 k-points): 17 s on 16 vCPUs (Intel Xeon).", "Together these used 35 vCPU-minutes."]}}